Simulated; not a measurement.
{"formula": "UCo2", "space_group": "Fd-3m", "property": "plasma frequency and Fermi velocity", "method": {"name": "r²SCAN", "program": "The DFT code and BoltzTraP2 26.3.1", "known_error": "In our tests on 28 metals, its plasma frequencies missed the measured ones by 13% in the median and were mostly too high, most of all in the magnets Fe and FeSn, at 1.7 and 2.6 times the measured."}, "notes": ["BoltzTraP2 interpolated the bands from 104 irreducible k-points. The sums over the Fermi surface are at 300 K, without spin–orbit coupling. The plasma frequency is Drude's, unscreened. All electrons are taken to have one mean free path λ, which isn't calculated. Correlations that make electrons heavier are left out.", "In reality an actinide's 5f bands are much changed by spin–orbit coupling and by correlation, which are left out, so these figures are only a rough guide wherever those bands reach the Fermi level.", "These are the figures of the magnetic order that is given, and can change much with that order.", "The remaining notes are on the crystal's structure and ground state.", "r²SCAN puts the magnetic metals Cr, Fe and Co too low in energy beside many of their compounds, so one that has been made can seem unstable, most of all where that element is among its competing phases.", "A partly filled 5f shell has several states in r²SCAN, and a calculation can end in one that is up to 0.1 eV per atom above the lowest, with another gap and another ranking of the magnetic orders. In our tests, r²SCAN's volumes for metals with moments on uranium ran from 4% too small to 7% too large.", "DFT can miss strong correlation in the 5f bands of uranium, so the real states at the Fermi level may be quite different.", "r²SCAN can give a metal moments that are too large, or that the real one lacks, and can choose the wrong order."], "caution": "The crystal's structure or ground state is in some doubt; see the notes after the results.", "structure": {"origin_choice": 2, "cell": {"a": 6.883}, "sites": [["U", "8a", 0.125, 0.125, 0.125], ["Co", "16d", 0.5, 0.5, 0.5]], "relaxed_in": "r²SCAN", "starting_structure": "a measured one from the Crystallography Open Database"}, "values": {"plasma_frequency_eV": 3.07, "rms_fermi_velocity_1e5_m_per_s": 2.39, "resistivity_times_mean_free_path_1e-16_ohm_m2": 14.3, "spin_polarisation_of_current_percent": -44}, "ground_state": {"method": "r²SCAN", "program": "dft", "energy_above_hull_meV_per_atom": 10, "magnetic_order": "ferrimagnetic"}, "notes_on_the_results": {"notes": ["The mean plasma frequency is 1.62 eV for the majority spin and 2.61 eV for the minority spin, which add in squares. In these sums the two spins have 0.53 and 0.32 states per eV and atom, with root-mean-square velocities of 1.60 and 3.31 × 10⁵ m/s. With one relaxation time, the current's spin polarisation is 44%, in favour of the minority spin.", "The remaining notes are on the crystal's structure and ground state.", "Learned potentials relaxed some other structures of this formula and put them higher, and DFT didn't calculate them, so one may still be lower.", "The ground state's moments on uranium are the spins alone, without the orbital moments that spin–orbit coupling brings. The real moments on uranium, and their order, may be quite different, and in many such metals they vanish."]}, "run_times": {"this_property": ["r²SCAN single point with band energies, 2 runs (6 atoms, 10×10×10 k-mesh, spin-polarised): 48 s (bands at 45 k-points) and 52 s (bands at 104 k-points) on 4 vCPUs (AMD EPYC).", "r²SCAN single point with band energies (6 atoms, 10×10×10 k-mesh, bands at 320 k-points, spin-polarised): 22 s on 16 vCPUs (AMD EPYC).", "BoltzTraP2, band interpolation and Boltzmann transport, 2 runs (6 atoms, 18 bands): 7 s (104 irreducible k-points) and 9 s (45 irreducible k-points) on 4 vCPUs.", "Together these used 14 vCPU-minutes."]}}